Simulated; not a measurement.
{"formula": "CuSnOS", "space_group": "P4/nmm", "property": "band gap", "method": {"name": "HSE06, without phonons or spin–orbit coupling, but for the values that name the coupling", "program": "dft", "known_error": "In our tests HSE06 closed several narrow gaps, of up to 0.3 eV, and an optical one of 0.75 eV. A zero can also be false where the real crystal has a lower symmetry."}, "notes": ["The calculation keeps the crystal's symmetry, so it could miss a gap that needs orbitals or charges to order, or atoms to pair."], "values": {"band_gap_eV": 0.0, "band_gap_with_spin_orbit_eV": 0.0}, "structure": {"origin_choice": 2, "cell": {"a": 3.526, "c": 12.693}, "sites": [["Cu", "2c", 0.25, 0.25, 0.4201], ["Sn", "2c", 0.25, 0.25, 0.902], ["O", "2a", 0.75, 0.25, 0], ["S", "2c", 0.25, 0.25, 0.6015]], "relaxed_in": "r²SCAN+rVV10", "starting_structure": "a calculated one from the Open Quantum Materials Database"}, "ground_state": {"method": "r²SCAN+rVV10", "program": "dft", "energy_above_hull_meV_per_atom": 359, "band_gap_eV": 0.0, "band_gap_with_spin_orbit_eV": 0.0, "magnetic_order": "none"}, "notes_on_the_results": {"notes": ["When HSE06 is made self-consistent with spin–orbit coupling, there is still no gap."]}, "run_times": {"this_property": ["HSE06 single point with band energies (8 atoms, 128 k-points, bands at 4 k-points): 64 s on 16 vCPUs (AMD EPYC).", "HSE06 single point (8 atoms, 128 k-points): 25 s on 16 vCPUs (AMD EPYC).", "r²SCAN+SOC single point with band energies (8 atoms, 196 k-points, with a search for the band edges over many further k-points): 12 s on 16 vCPUs (AMD EPYC).", "HSE06+SOC single point with band energies (8 atoms, 128 k-points, bands at 1 k-point): 3.7 min on 16 vCPUs (AMD EPYC).", "r²SCAN single point, 2 runs (8 atoms): 6 s (64 k-points) and 15 s (588 k-points) on 4 vCPUs (AMD EPYC).", "r²SCAN single point with band energies (8 atoms, 363 k-points, bands at 156 k-points): 7 s on 16 vCPUs (AMD EPYC).", "Together these used 90 vCPU-minutes."]}}